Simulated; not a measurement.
{"formula": "MgHg3Br8", "space_group": "R-3m", "property": "Bader charges", "method": {"name": "r²SCAN+rVV10, with Bader's analysis of the density", "program": "our DFT code", "known_error": "In our tests on over 100 crystals, our DFT code's and VASP's mean charges of an element differed by 0.01 e in the median, and by about 0.3 e at most, in perchlorates, where our DFT code's match a calculation with all the electrons."}, "notes": ["Sites are numbered by element in the order of the structure's list, and are given only where an element's atoms differ by 0.05 e or more.", "A Bader charge is not an oxidation state: in a salt it's usually smaller, and in an alloy it also counts how the atoms share the space.", "Our own script averages the atoms' charges, and gives any maximum of the density on a bond between two like atoms of a non-metal or metalloid to those atoms.", "The values leave out spin–orbit coupling.", "The remaining notes are on the crystal's structure and ground state.", "The gap of a halide in r²SCAN+rVV10 is typically 25 to 35% too narrow, by our tests."], "structure": {"cell": {"a": 7.981, "c": 18.837}, "sites": [["Mg", "3a", 0, 0, 0], ["Hg", "9e", 0.5, 0, 0], ["Br", "6c", 0, 0, 0.249], ["Br", "18h", 0.1594, 0.8406, 0.0829]], "relaxed_in": "r²SCAN+rVV10", "starting_structure": "a calculated one from the Alexandria database"}, "values": {"mean_charges_e": {"Mg": 1.71, "Hg": 0.77, "Br": -0.5}, "charges_of_unlike_sites_e": {"Br1": -0.37, "Br2": -0.55}, "mean_basin_volumes_Å3": {"Mg": 6.1, "Hg": 20.7, "Br": 34.6}}, "ground_state": {"method": "r²SCAN+rVV10", "program": "our DFT code", "energy_above_hull_meV_per_atom": 24, "magnetic_order": "none"}, "notes_on_the_results": {"notes": ["The remaining notes are on the crystal's structure and ground state.", "The crystal's relaxation began in space group C2/m with 12 atoms in the primitive cell, and ended within 0.03 Å of the higher symmetry of space group R-3m."]}, "run_times": {"this_property": ["Our DFT code, r²SCAN+rVV10 single point with Bader charges (12 atoms, 5×5×5 k-mesh): 14 s on 16 vCPUs (Intel Xeon)."]}}